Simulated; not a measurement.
{"defect": "a dangling bond on Si, backed by two Si and one Ge (a centre of the Pb family)", "passivant": "SH", "place": "0.9 Å into the Si₀.₅Ge₀.₅ from interface 1, strained Si₀.₅Ge₀.₅(001) under SiO₂", "stack": "SiO₂ on strained Si₀.₅Ge₀.₅(001)", "series": ["one dangling bond's passivants (at H106, a dangling bond on Si, backed by two Si and one Ge (a centre of the Pb family)) in a stack of SiO₂ on strained Si₀.₅Ge₀.₅(001), by the passivant", "SH on the dangling bonds in a stack of SiO₂ on strained Si₀.₅Ge₀.₅(001)", "SH, at the dangling bond that H106 leaves in a stack of SiO₂ on Si(001) (model 3), and in stacks of the same bonding, by the channel's share of Ge"], "model": "The clean cell has 208 atoms and is 10.9 × 10.9 Å in the plane. It repeats 18 Å of Si₀.₅Ge₀.₅ and 12 Å of amorphous SiO₂, with no vacuum. In the plane the Si₀.₅Ge₀.₅ has r²SCAN's lattice constant of Si (a = 5.444 Å). The alloy is ordered, but its atoms that bond to the film's anions are all Si, and so are those that bear H. Its band edges are those of a 16-atom cell, which in r²SCAN lay within 0.06 eV (about 10% of the gap) of the mean of six random 64-atom ones. The film is one small, fully bonded network of about 2.2 g/cm³, which stands in for the glass. The channel's atoms with one, two and three bonds to O number 2, 5 and 2 at interface 1, and 2, 5 and 0 at interface 2. The cell has the bonds of a model of SiO₂ on Si(001). That is one of 48 networks that were annealed by switching bonds under a model of springs, with six H atoms on chosen sorts of site. The learned potential PET-MAD relaxed the lowest, and r²SCAN chose among eight for a low energy, a clean gap, a small field in the channel and a usual density. The cell was aged until 47 anneals and pushes with PET-MAD proposed nothing that r²SCAN put 0.01 eV lower. r²SCAN then relaxed its atoms and its period. A real interface has many local structures, and this is only one. The disorder of so small a cell leaves a built-in field of about 0.5 V/nm in the film, in HSE06, which shifts its levels with depth.", "method": "Plane-wave PAW DFT in our DFT code, with waves that fade out about a cutoff of 510 eV and end at 561, the one k-point (¼, ¼, ¼) and 0.01 eV of Gaussian smearing. The meta-GGA r²SCAN and the screened hybrid HSE06 each relaxed all the atoms, at a fixed lattice. The learned potential PET-MAD, which knows no charge, relaxed 10 starts of the bare defect and 50 with the passivant, and proposed their forms. Rough neutral single points, and then the relaxed states' orbitals, suggested which charges could be stable with the Fermi level between about -1.6 and 2.5 eV on HSE06's scale below. No charge past ±4 was tried, nor past ±2 in a cell that differs from the clean one only by an O atom or an added H. r²SCAN relaxed the likeliest forms, and any that were built by rule, with the charge +1, 0 or −1 when bare and 0 with the passivant. In each charge that the passivated one held, it also relaxed any new form among the lowest two that another learned potential found from those forms and 32 or more distortions. For the passivated defect that search had two rounds, whose starts and forms are counted together, repeats included. The second had more and other distortions, and handed up to twice as many forms to r²SCAN. HSE06 relaxed the lowest of them, and further starts. Each charge's lowest state was then solved again with a free spin and a search for lower electronic states. A charge counts only if it stays at the defect, and its periodic images are removed by this study's own solution of Komsa and Pasquarello's model for layered dielectrics. The single points are only of the charges that HSE06 holds. So small a cell can't show a shallow level. A layer's band edges are calculated apart, in the same functional on a k-mesh, and lined up by the potential at its inner atoms. They are the bulk material's, and lack a thin layer's confinement, though a monolayer's are those of the lone sheet. A crystal's have r²SCAN's shift from spin–orbit coupling, which nothing else has, and a glass's lie in the tails of its bands. No energy has vibrations or temperature.", "known_errors": "Against 10 measured activation energies of H₂'s reaction with dangling bonds and of the H's loss, with zero-point terms, HSE06 was 0.35 eV off on average (16% of their size). That missed our marks, but beat predicting no change between like cases. The others' mean misses were: HISS 0.36 eV (17%), r²SCAN 0.39 eV (18%). At the Si and Ge of a channel, its barriers counted from H₂ in the gas were on average 0.33 eV too low (21%), and its energies to free an H atom 0.48 eV too high (18%). Some of the measured barriers count from H₂ dissolved in the oxide, which could move that first error by 0.1 eV (6%) either way. Those are all in Si, SiGe, SiC or SiO₂, and no other material's, passivant's or step's energy was checked. r²SCAN's anharmonic X–H stretches were on average 2.6% from 12 measured ones, some of them on free surfaces. That failed our check, as it did no better between like cases than predicting no change. Against 10 measured levels of dangling bonds at Si and SiC under SiO₂, HSE06 was 0.58 eV off on average (28% of the gap). That failed our check, as it did no better between like cases than predicting no change. On Si its +1/0 levels were on average 0.31 eV too low (28%), and its 0/−1 levels 0.13 eV too high (12%). On SiC those of a C adatom over a second-layer C, which may not be the measured centre, were 2.01 eV too high (62%). Against 46 measured levels of main-group defects in bulk crystals, placed in the middle of such stacks' channels, HSE06 gave a value for 43, and was 0.13 eV off on average (7% of the gap). That missed our marks, but beat predicting no change between like cases. Against 24 measured levels of transition metals placed likewise, HSE06 was 0.18 eV off on average (13% of the gap). That passed our check. Against 9 measured levels in insulators, which are less surely assigned, HSE06 gave a value for 7, and was 0.54 eV off on average (8% of the insulator's calculated gap), mostly too low. That missed our marks, but beat predicting no change between like cases. Against 36 measured valence offsets at insulators, HSE06 was 0.73 eV off on average (36% of their size), mostly too low. That missed our marks, but beat predicting no change between like cases. HSE06's isotropic hyperfine couplings were a median of 22% from 9 measured ones. That missed our marks, but beat predicting no change between like cases. This stack's HSE06 barrier for electrons from Si₀.₅Ge₀.₅ into amorphous SiO₂, as a mean over its interfaces, is 0.70 eV (23%) under one laboratory's measurement. A 4×4 k-mesh moved r²SCAN's formation energies of seven defects by up to 0.03 eV (about 1%) in a stack on Si that is 12 Å wide, and a Si vacancy's by 0.18 eV (about 5%) in one of 11 Å. The search for forms had one round unless the method says two, and it can miss a lower one, above all in a glass. After one round, a harder search put some charge over 0.1 eV lower in r²SCAN in 18 of 70 random defects, by 0.55 eV on average (19% of those formation energies) and up to 1.3. After two, a third round did so in 8 of 50 others, by 0.47 eV on average (23% of those formation energies) and up to 1.0. A state with fewer than two unpaired electrons had our DFT code's light search for lower electronic states, and its standard one lowered none of 180 such states. In 139 defects, VASP's r²SCAN levels on the same structures differed by 0.02 eV on average (0.8% of the first layer's HSE06 gap). In 73 cases drawn at random, a wider search from another seed found a passivated form over 0.1 eV lower in r²SCAN for 21, by up to 3.44 eV (74% of its binding energy). In 69 cases, VASP's r²SCAN binding energy on the same structures differed by 0.03 eV on average (0.5%).", "notes": ["The stack was built round an H atom at this site, so a larger passivant may have less room than one that was there as the insulator grew.", "In each charge the search preferred forms in which the passivant stays as a cap on that atom. One with other bonds can be lower.", "Bare: At a level outside the gap of Si₀.₅Ge₀.₅, one of the two charges would in time give its carrier to those bands. It stays at the defect here, since this thin cell's gap is wider or its own atoms hold it.", "With the passivant: No other charge was run, as no form had an orbital at the defect that could take one in that range. This cell can't show a shallow level.", "With the passivant: The defect may have further levels in its own layer's wider gap, since a charge whose orbital lies in the bands of Si₀.₅Ge₀.₅ can't be kept on it here.", "With the passivant: In charge 0 it lies 0.3 Å into the amorphous SiO₂ from interface 1, strained Si₀.₅Ge₀.₅(001) under SiO₂."], "conventions": "Edges, levels and orbitals count from each functional's own valence edge of Si₀.₅Ge₀.₅, where that layer comes nearest to the bare defect. A built-in field makes that edge vary with depth, which moves any energy that changes the charge. A binding energy is what it takes to remove the passivant, and a reaction energy is negative where passivation gives energy off. A solid element has its r²SCAN structure, a dense k-mesh, and no spin unless it's Cr, Mn, Fe, Co or Ni. An energy at an edge or at mid-gap has the Fermi level there in Si₀.₅Ge₀.₅, and each defect in its lowest held charge. Atoms keep their numbers in the clean stack, added ones follow those, and z runs across the layers. Each near atom is at its periodic image nearest the defect, so a bond may cross the cell's edge. An IAO charge is an atom's charge in our DFT code's intrinsic atomic orbitals.", "band_edges_eV": {"HSE06": {"Si₀.₅Ge₀.₅": {"valence": 0.0, "conduction": 0.74}, "amorphous SiO₂": {"valence": -3.99, "conduction": 3.48}}, "HISS": {"Si₀.₅Ge₀.₅": {"valence": 0.0, "conduction": 0.98}, "amorphous SiO₂": {"valence": -4.53, "conduction": 4.01}}, "TASK": {"Si₀.₅Ge₀.₅": {"valence": 0.0, "conduction": 0.72}, "amorphous SiO₂": {"valence": -3.8, "conduction": 4.69}}, "r²SCAN": {"Si₀.₅Ge₀.₅": {"valence": 0.0, "conduction": 0.42}, "amorphous SiO₂": {"valence": -3.37, "conduction": 2.99}}, "G₀W₀ from HSE06, in the bulk crystal, on HSE06's scale, with no like correction to the defect's levels": {"known_error": "G₀W₀'s edges aren't shown to be better than the hybrids'. It has no vertex terms or vibrations, its gap of Si is 1.41 eV, or 26% over the 1.12 measured at room temperature, and a start from r²SCAN made seven crystals' gaps 6 to 15% narrower.", "Si₀.₅Ge₀.₅": {"valence": -0.55, "conduction": 0.43}}}, "binding_energy_eV": {"against a free SH radical": {"with both in charge 0": {"HSE06": 2.86, "HISS": 2.93, "r²SCAN": 2.99}, "at the valence edge": {"HSE06": 2.86, "HISS": 2.93, "r²SCAN": 2.99}, "at mid-gap": {"HSE06": 2.79, "HISS": 2.93, "r²SCAN": 2.88}, "at the conduction edge": {"HSE06": 2.43, "HISS": 2.57, "r²SCAN": 2.67}}}, "reaction_energy_at_mid-gap_eV": {"exchanging atoms with orthorhombic S₈ and H₂ molecules": {"HSE06": -1.45, "HISS": -1.7, "r²SCAN": -1.44}, "from H₂S, giving off 1/2 H₂": {"HSE06": -1.02, "HISS": -1.2, "r²SCAN": -1.16}}, "effect on the gap of Si₀.₅Ge₀.₅": {"bare, it has a deep level in the gap; with the passivant, it is neutral across the gap": ["HSE06", "HISS", "r²SCAN"]}, "lowest_held_charges_as_the_Fermi_level_rises_through_that_gap": {"bare": {"HSE06": ["0", "−1"], "HISS": ["0", "−1"], "TASK": ["0", "−1"], "r²SCAN": ["0", "−1"]}, "passivated": {"HSE06": ["0"], "HISS": ["0"], "r²SCAN": ["0"]}}, "charge_transition_levels_eV": {"bare": {"+1/0": {"HSE06": -0.37, "HISS": -0.34, "TASK": -0.56}, "0/−1": {"HSE06": 0.3, "HISS": 0.62, "TASK": 0.09, "r²SCAN": 0.1}}, "passivated": "No deep level was found."}, "agreement_of_the_functionals": {"spread_of_the_binding_energy_at_mid-gap": "0.14 eV, or 5% of HSE06's binding energy", "all_give_the_reaction_with_the_elements_one_sign": true, "all_give_one_effect_on_the_gap": true}, "bare_at_mid-gap_in_HSE06": [{"charge": "−1", "net_spin_moment_mu_B": 0, "atoms": [{"atom": "Si100", "bonds_angstrom": {"Si105": 2.309, "Si92": 2.338, "Ge93": 2.435}, "bond_angles_degrees": [90.0, 100.4, 102.4], "iao_charge": -0.28, "iao_charge_in_the_clean_stack": 0.06}], "largest_move_of_a_host_atom_angstrom": {"within 5 Å": 0.42, "beyond": 0.05}, "localised_orbitals": [{"eV": -0.02, "spin": "both", "filling": 1.0, "share_on_the_near_atoms": 0.61, "largest_shares": {"Si100": 0.31, "Si105": 0.06, "Ge103": 0.05}}], "included_correction_for_periodic_images_eV": 0.05}], "passivated_in_HSE06": [{"charge": "0", "net_spin_moment_mu_B": 0, "atoms": [{"atom": "S209", "bonds_angstrom": {"H210": 1.343, "Si100": 2.135}, "bond_angles_degrees": [97.5], "iao_charge": -0.27}, {"atom": "H210", "bonds_angstrom": {"S209": 1.343}, "iao_charge": 0.13}, {"atom": "Si100", "bonds_angstrom": {"S209": 2.135, "Si105": 2.287, "Si92": 2.316, "Ge93": 2.4}, "bond_angles_degrees": [101.3, 101.8, 105.3, 112.1, 118.1, 118.4], "iao_charge": 0.17, "iao_charge_in_the_clean_stack": 0.06}], "new_bonds_angstrom": {"Si100–S209": 2.14, "S209–H210": 1.34}, "largest_move_of_a_host_atom_angstrom": {"within 5 Å": 0.19, "beyond": 0.14}, "included_correction_for_periodic_images_eV": 0.0, "near_atoms_angstrom": {"S209": [-0.77, 0.11, 0.15], "H210": [0.11, 0.71, 0.98], "Si100": [0.65, -0.83, -1.13], "Si105": [2.03, -1.84, 0.38], "O174": [2.56, -0.51, 1.23], "Ge93": [2.19, 0.57, -2.34], "O172": [1.25, 1.33, 2.75], "Si92": [-0.6, -2.17, -2.55], "Si135": [2.25, 0.06, 2.72], "O107": [-2.45, 1.58, -1.99], "O200": [1.44, -2.85, 1.54], "O108": [-1.19, 3.29, -0.81], "O197": [-3.24, 1.9, 0.51], "Si97": [-2.69, 2.66, -0.81], "O192": [-2.75, 0.52, 2.69], "O190": [-2.31, -3.14, 0.18], "O206": [1.53, -1.14, 3.54], "Si99": [-1.58, -3.75, -1.13], "Si138": [-3.44, 1.87, 2.11], "Si127": [1.3, 2.89, 3.23], "O157": [-0.17, 3.49, 3.02]}}], "hydrogen's_vibrations_in_r²SCAN": {"charge": "0", "stretches_with_only_that_bond's_atoms_moving_per_cm": [{"bond": "S209–H210", "length_angstrom": 1.346, "with_H": {"harmonic": 2648, "anharmonic_fundamental": 2544}, "with_D": {"harmonic": 1901, "anharmonic_fundamental": 1848}}]}, "run_times": ["r²SCAN relaxation in our DFT code, 6 runs (207 to 208 atoms): 57 to 195 s each on 16 vCPUs (AMD EPYC).", "search of the defect's forms with the learned potential PET-MAD, 3 runs (207 to 209 atoms): 131 to 171 s each on 16 vCPUs (Intel Xeon).", "r²SCAN single point with a search for lower states in our DFT code, 5 runs (207 to 208 atoms): 113 to 352 s each on 16 vCPUs (AMD EPYC).", "r²SCAN rough single points on the proposed forms in our DFT code, 3 runs (207 to 209 atoms): 35 to 120 s each on 16 vCPUs (AMD EPYC 9755, Intel Xeon, Intel Xeon 6975P-C).", "HSE06 relaxation in our DFT code (208 atoms): 292 s on 16 vCPUs (AMD EPYC).", "HSE06 single point with a search for lower states in our DFT code, 3 runs (207 to 208 atoms): 31 to 33 s each on one H200.", "HSE06 relaxation in our DFT code, 2 runs (207 atoms): 13 to 28 s each on one H200.", "HSE06 relaxation in our DFT code, 2 runs (207 to 209 atoms): 17 to 24 s each on one H100.", "HSE06 single point with a search for lower states in our DFT code, 2 runs (207 to 209 atoms): 34 to 40 s each on one H100.", "HISS single point with a search for lower states in our DFT code, 3 runs (207 atoms): 61 to 65 s each on one H200.", "HISS single point with a search for lower states in our DFT code, 2 runs (208 to 209 atoms): 49 to 64 s each on one H100.", "TASK single point with a search for lower states in our DFT code, 4 runs (207 to 208 atoms): 99 to 508 s each on 16 vCPUs (AMD EPYC).", "r²SCAN relaxation in our DFT code, 8 runs (209 atoms): 12 to 18 s each on one H100.", "relaxations with a learned potential, and not DFT, 2 runs (209 atoms): 7 to 11 s each on one shared H100.", "r²SCAN single point with a search for lower states in our DFT code (209 atoms): 12 s on one H100.", "r²SCAN displacements of hydrogen in our DFT code (209 atoms): 370 s on 16 vCPUs (AMD EPYC 9755)."]}